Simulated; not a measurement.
{"formula": "FeCoAl2", "space_group": "Pmma", "property": "magnetocrystalline anisotropy and orbital moments", "method": {"name": "r²SCAN with spin–orbit coupling, in the projected form, by second variation, summed by tetrahedra", "program": "dft", "known_error": "On 20 ferromagnetic metals in our tests, given their measured structures and orders, it had the measured easy direction for 16 and the anisotropy constant within a factor of two for 10, but another order can reverse its sign. r²SCAN has no unique form for spins that can tilt. On 60 random magnets with small cells, in the DFT code but with smearing, older PAW data and coarser k-meshes, the spin–orbit part in its multicollinear form, which we trust less, differed from the projected form's by a median of 21%, and had the other sign for 6. In the projected form, second variation came within 10% of self-consistent runs for 56 of the 58 of those that had both."}, "notes": ["The anisotropy is for 0 K, and includes the dipolar energy. We haven't tested the orbital moments against measurements.", "An element's sites are numbered as they come in the structure.", "The remaining notes are on the crystal's structure and ground state.", "r²SCAN puts the magnetic metals Cr, Fe and Co too low in energy beside many of their compounds, so one that has been made can seem unstable, most of all where that element is among its competing phases.", "r²SCAN can give a metal moments that are too large, or that the real one lacks, and can choose the wrong order."], "structure": {"cell": {"a": 4.081, "b": 2.83, "c": 8.173}, "sites": [["Fe", "2e", 0.25, 0, 0.1267], ["Co", "2e", 0.25, 0, 0.6235], ["Al", "2f", 0.25, 0.5, 0.3801], ["Al", "2f", 0.25, 0.5, 0.8696]], "relaxed_in": "r²SCAN", "starting_structure": "a calculated one from the Alexandria database"}, "values": {"anisotropy_constant_MJ_per_m3": 0.78, "anisotropy_energy_meV_per_magnetic_atom": 0.12, "easy_axis": "b", "hard_axis": "c", "direction_is_clear_of_the_k_point_error": true, "orbital_moments_μB": {"spins along b": {"Fe": 0.06, "Co": 0.026, "Al2": 0.0}, "spins along a": {"Fe": 0.055, "Co": 0.029, "Al2": 0.003}}}, "ground_state": {"method": "r²SCAN", "program": "dft", "energy_above_hull_meV_per_atom": 41, "magnetic_order": "antiferromagnetic"}, "notes_on_the_results": {"notes": ["In the calculated order, spins are parallel out to 2.83 Å, and opposed in all of the Co–Co pairs at 2.87 Å and in all of the Co–Fe pairs at 2.89 Å. The real crystal's pattern can be another.", "Spin–orbit coupling is added to the collinear state by second variation. In r²SCAN the spin moments within atomic spheres are Fe ±1.93, Co ±0.67 μB. The magnetic atoms are taken to be those of Fe and Co.", "The easiest direction is b. Spins along a cost 0.115 meV per magnetic atom more, and along c, the hardest, 0.142. The barrier between the first two is K = 0.78 MJ/m³, to within about 0.04 from the k-points and how they are summed.", "In meV per magnetic atom, the energy along a less that along b is made of +0.098 from spin–orbit coupling in second variation with smearing, +0.003 from removing the smearing and +0.014 from the dipolar fields between the atoms (without a sample's shape). Half the change in each element's spin–orbit energy is Fe +0.071, Co +0.023, Al +0.002. That splits what two elements cause together equally between them, and would add up to the first part if second order were exact.", "Orbital moments are means over a site's atoms, projected on orthogonalised (Löwdin) atomic orbitals, in second variation, and positive where parallel to the atom's spin.", "The dipolar part is summed over the spin density of the run without spin–orbit coupling. It leaves out each atom's field on itself, taking an atom to be all the points that lie nearest to it. With touching spheres as the atoms, it would be +0.012 meV per magnetic atom, in place of +0.014.", "In its projected form, r²SCAN sees the spin density only along the direction that is being tested, so a tilt of the spins away from that direction has no exchange field.", "The finest k-mesh has 15,795 points. The directions' energies are summed on it by tetrahedra, which have no smearing but converge more slowly with the k-mesh. The density, the spin and orbital moments and the elements' shares have a Gaussian smearing of 0.1 eV. The PAW data and the cutoff, of 561 eV, are the defaults of the DFT code.", "The remaining notes are on the crystal's structure and ground state.", "Another structure of this formula, one built by analogy with a form of CoNiAl₂, in space group P4/mmm, lies 26 meV per atom below the crystal."]}, "run_times": {"this_property": ["r²SCAN single point (8 atoms, 585 k-points, spin-polarised): 38 s on 4 vCPUs (Intel Xeon).", "NumPy and SciPy, dipolar sum over the spin density: 4 s on 4 vCPUs (Intel Xeon).", "r²SCAN single point with force-theorem magnetic anisotropy, continued from the converged state, 2 runs (8 atoms, 585 k-points, spin-polarised): 5.3 min (4,680-point k-mesh for the non-self-consistent bands) and 14 min (15,795-point k-mesh for the non-self-consistent bands) on 4 vCPUs (Intel Xeon).", "Together these used 79 vCPU-minutes."]}}